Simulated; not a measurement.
{"formula": "AgBiPtS3", "space_group": "P2_12_12_1", "property": "electric field gradients and quadrupole couplings", "method": {"name": "r²SCAN", "program": "dft", "known_error": "In our tests on 74 crystals, 83 quadrupole couplings of various elements lay typically 10% from the measured ones, and within 25% four times in five, though small ones can be far off."}, "notes": ["The gradients are for atoms at rest. Vzz is the tensor's principal value of largest size. A coupling is the size of eQVzz/h, for the isotope's tabulated quadrupole moment Q (Stone, IAEA, INDC(NDS)-0833, 2021, and for Bi arXiv:2503.19488). A site's number counts its element's sites in the structure's order. The gradients are calculated with harder PAW data than usual, which can change the gradients at elements other than Bi by about a tenth.", "Spin–orbit coupling is left out, which can move the gradients at and beside Bi and Pt. In our tests it moved some heavy elements' by next to nothing, and Bi's in Bi₂Se₃ by over half.", "The remaining notes are on the crystal's structure and ground state.", "r²SCAN puts Cu's and Ag's filled d levels too high, so such a compound's gap is typically 0.6 to 1.1 eV too narrow, and can close.", "With spin–orbit coupling a gap in r²SCAN is usually too narrow, so it needn't be nearer the real one than the gap without."], "caution": "Some of these results are doubtful; see the notes after them.", "structure": {"cell": {"a": 4.796, "b": 8.052, "c": 13.627}, "sites": [["Ag", "4a", 0.0392, 0.1691, 0.4453], ["Bi", "4a", 0.0677, 0.1635, 0.1279], ["Pt", "4a", 0.0124, 0.5986, 0.7445], ["S", "4a", 0.1961, 0.1076, 0.9127], ["S", "4a", 0.2306, 0.3437, 0.7115], ["S", "4a", 0.1995, 0.5758, 0.9005]], "relaxed_in": "r²SCAN", "starting_structure": "a calculated one from the Open Quantum Materials Database"}, "values": {"sites": {"Ag": {"Vzz_1e21_V_per_m2": -6.22, "asymmetry": 0.39}, "Bi": {"Vzz_1e21_V_per_m2": -36.6, "asymmetry": 0.79, "Vzz_axis": "at 49° to its shortest bond (to S)", "isotope": "209Bi", "quadrupole_coupling_size_MHz": 373, "highest_NQR_line_MHz": 58.9}, "Pt": {"Vzz_1e21_V_per_m2": null}, "S1": {"Vzz_1e21_V_per_m2": -8.1, "asymmetry": 0.35, "isotope": "33S", "quadrupole_coupling_size_MHz": 13.6, "highest_NQR_line_MHz": 6.93}, "S2": {"Vzz_1e21_V_per_m2": -5.64, "asymmetry": 0.97, "isotope": "33S", "quadrupole_coupling_size_MHz": 9.46, "highest_NQR_line_MHz": 5.42}, "S3": {"Vzz_1e21_V_per_m2": -9.55, "asymmetry": 0.29, "isotope": "33S", "quadrupole_coupling_size_MHz": 16.0, "highest_NQR_line_MHz": 8.12}}}, "ground_state": {"method": "r²SCAN", "program": "dft", "energy_above_hull_meV_per_atom": 12, "magnetic_order": "none"}, "notes_on_the_results": {"notes": ["In 10²¹ V/m², Vzz comes out as +31.4 (asymmetry 0.30) at Pt. That isn't given as a value, since it's what is left of large parts that cancel, on which our codes have disagreed.", "By Löwdin's projections, Bi's p orbital along the axis of Vzz holds 0.84 electrons, and the two across it 0.72 each on average. These counts move charge from anions to cations, so they compare only between sites with like neighbours, and to about 0.03 electron. In our tests an imbalance of under 0.2 electron followed the gradient poorly.", "Where the asymmetry is near 1, Vzz's sign and axis say little.", "The remaining notes are on the crystal's structure and ground state.", "The crystal's relaxation moved far from the starting structure.", "The ground state's band edges weren't searched for again with spin–orbit coupling, so its gap with that may be too wide."]}, "run_times": {"this_property": ["r²SCAN single point with electric field gradients (24 atoms, 72 k-points, 800 eV cutoff): 50 s on 16 vCPUs (AMD EPYC).", "r²SCAN single point (24 atoms, 72 k-points): 28 s on 16 vCPUs (AMD EPYC).", "Together these used 21 vCPU-minutes."]}}